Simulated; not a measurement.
{"formula": "Ba2RhPtIn4", "space_group": "Amm2", "property": "Bader charges", "method": {"name": "r²SCAN, with Bader's analysis of the density", "program": "our DFT code", "known_error": "In our tests on over 100 crystals, our DFT code's and VASP's mean charges of an element differed by 0.01 e in the median, and by about 0.3 e at most, in perchlorates, where our DFT code's match a calculation with all the electrons."}, "notes": ["A Bader charge is not an oxidation state: in a salt it's usually smaller, and in an alloy it also counts how the atoms share the space.", "Our own script averages the atoms' charges, and gives any maximum of the density on a bond between two like atoms of a non-metal or metalloid to those atoms.", "Electrons between the atoms, as in an electride, count as an atom's unless the density has a maximum there.", "The values leave out spin–orbit coupling."], "values": {"mean_charges_e": {"Ba": 1.21, "Rh": -1.09, "Pt": -1.39, "In": 0.01}, "mean_basin_volumes_Å3": {"Ba": 27.7, "Rh": 24.5, "Pt": 27.6, "In": 26.3}}, "structure": {"cell": {"a": 8.042, "b": 4.562, "c": 11.597}, "sites": [["Ba", "2a", 0, 0, 0], ["Ba", "2b", 0.5, 0, 0.0991], ["Rh", "2a", 0, 0, 0.2637], ["Pt", "2b", 0.5, 0, 0.8263], ["In", "4c", 0.1897, 0, 0.7157], ["In", "4c", 0.3029, 0, 0.3805]], "relaxed_in": "r²SCAN", "starting_structure": "a calculated one from the Open Quantum Materials Database"}, "ground_state": {"method": "r²SCAN", "program": "our DFT code", "energy_above_hull_meV_per_atom": 0, "magnetic_order": "none"}, "run_times": {"this_property": ["Our DFT code, r²SCAN single point with Bader charges (8 atoms, 480 k-points): 67 s on 4 vCPUs (AMD EPYC)."]}}